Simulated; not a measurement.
{"property": "capture of carriers at a defect's level", "host": "α-quartz SiO₂", "formula": "SiO2", "space_group": "P3_221", "defect": "an interstitial Fe", "symbol": "Fe_i", "level": "(+2/+1)", "series": ["Capture at the levels of Fe_i in α-quartz SiO₂", "Capture at the (+2/+1) level of Fe_i in α-quartz SiO₂, alone and with a neighbouring defect", "Capture at the (+2/+1) level of interstitials in α-quartz SiO₂", "Capture at the (+2/+1) level of interstitial Fe, in several hosts"], "method": "Every value is calculated by DFT, and not measured, in our plane-wave PAW DFT code. Each is under its method's name: the screened hybrid HSE06; DD-r²SCAN, which is r²SCAN with a share of 1/ε∞ = 0.417 of unscreened exact exchange; the middle-range hybrid HISS; or plain r²SCAN, whose gap is too narrow. The cell has 144 sites, on r²SCAN's lattice, with one mean-value k-point and smooth cutoffs centred on 510 eV (HSE06 and HISS) and 540 eV (DD-r²SCAN and r²SCAN). Each charge's start came from a search of many sites, shapes and spins in r²SCAN and HSE06. HSE06 relaxed those starts. To find two states that a downhill path joins, one charge's structure is then given the other charge and relaxed. Each method relaxed both states at those spins, and followed each along the line through the minima, with closed shells kept unpolarised. Lower electronic states were searched for at both minima's structures, and not at the other points. The points take a looser SCF tolerance than the default, which moved a test's energy by under 0.2 meV. Where the carrier leaves its orbital on the defect, the difference of the two curves is extended as a straight line. Levels have Kumagai and Oba's correction (Phys. Rev. B 89, 195205), and count from that method's own band edges. The ions beyond the cell are added, as a second vibration that a point charge displaces, to the relaxation energies, Huang–Rhys factors, light, barriers and cross-sections. Cross-sections follow Alkauskas, Yan and Van de Walle (Phys. Rev. B 90, 075202), on each method's anharmonic curves. All take HSE06's electron–phonon coupling with the bands within 26 meV of the edge, uncorrected for the cell's charge, and a point charge's Sommerfeld factor at HSE06's harmonic mean mass. That analysis is by our own code. There is no spin–orbit coupling, dispersion term, vibrational entropy or narrowing of the gap by vibrations.", "lab_check": {"result": "This kind missed most of the marks that were set before it was compared with measurements. Only its levels passed. The figures are HSE06's, mostly for Si, Ge and GaN, and no gate oxide or silicon nitride was checked.", "levels": "Passed in HSE06 and DD-r²SCAN, and missed in the other two. 55 of 57 were found, and missed by 0.13 eV on average (10% of the gap), and by up to 0.67. DD-r²SCAN's missed by 0.13, HISS's by 0.18 and r²SCAN's by 0.28. Differences within a host missed by 0.14 eV, which is 90% of their mean size, though those over 0.2 eV had the right sign in 93% of pairs. The only three in oxides (Ga₂O₃ and ZnO) were all about 0.4 eV too shallow (34 to 71% of their depth). HSE06's gaps of GaN and AlN are 8% too narrow, and the other hybrids' 5 to 16% too wide. Oxides' gaps may be further off.", "relaxation_energies": "Missed. 20 were too large by 0.17 eV on average (53% of the measured mean), as an offset and not a factor, and the other hybrids' were larger still. In GaN about 0.07 eV of that comes from how the measured ones are defined. Changes within a host were good to 28%, and those over 0.1 eV had the right sign in 96% of pairs. Ten phonon energies were 37% too low, largely as they leave out the ions beyond the cell.", "light": "Missed. All 16 energies were too low, by 0.45 eV on average (17%; DD-r²SCAN's missed by 12% and HISS's by 11%) and by up to 1.3 in ZnO, though changes over 0.2 eV within a host all had the right sign. Ten widths in GaN were within 11% on average, but their order was unreliable.", "cross_sections": "Missed badly. 30 of 44 got a value. The 16 that release under three times their relaxation energy were off by a median factor of 10, and by up to 10⁵. The other 14 were off by a median factor of about 6,000, and by up to 10¹⁰ or more, nearly all too low, as were all 7 at attractive centres.", "barriers": "Missed. The cross-sections' own had a value for only 11, which missed by 0.02 eV on average, or as much as their size. Of the 16 classical barriers on the curves, 8 were under 0.1 eV, and the rest were 0.12 to 2.3 eV. So a high barrier or a small cross-section here doesn't show that the real capture is slow."}, "known_error": "A random sample, of 69 levels of 25 defects, was repeated in HSE06 in a cell about twice as large, at one k-point. In gaps over 2 eV the levels moved by 0.3% of the gap on average, the relaxation energies by 1.5% of their mean and the barriers by 5% of theirs. In narrower gaps those were 1.3%, 7% and 27%, the last mostly in a few cases. Cross-sections typically moved under twofold, but at worst by over 10⁵ (in Ge). By the later, fuller set of those repeats, about one in nine distances between the minima, and one in seven Huang–Rhys factors, moved by 10% or more. Searching 26 crossings in all coordinates changed their barriers by about 20% of their mean, and lowered 5 by over 0.1 eV. In a small cell, VASP's HSE06 repeated 172 sums of the two relaxation energies to 0.3% of their mean in the wider gaps, and to 0.5% in the narrower. In one more it ended in another electronic state, and was 55% higher. A barrier that rests on an extended curve is rough. Searching 47 defects again, with three times the random moves, found a state that was over 0.1 eV lower at 5 of their 154 stable charges (3%), all in oxides.", "definitions": "Q is the mass-weighted distance along the straight line from the higher charge's minimum (x = 0) to the lower's (x = 1). A charge's relaxation energy is its energy at the other's structure above its own minimum. Its phonon energy is from the cell's curvature along Q about that minimum, and its Huang–Rhys factor counts the phonons in its relaxation. A barrier on the curves is the least classical energy at which the two states meet, with the carrier at its band's edge. Tunnelling or a crossing off the line can make a real activation energy far lower, and a repulsive centre's field adds to it. Marcus's is (released − λ)²/4λ, for the mean relaxation energy λ, where the two are within twofold. A capture is inverted if it releases more than the final charge's relaxation energy. Light's energies are vertical ones, between the level and that band's edge. They're given where they lie in the gap and both charges keep the carrier on the defect, and don't show that it glows. A width is at half height, for a Gaussian. It takes one vibration along the line for all those in the cell, and so is narrower than they would give wherever soft and stiff ones both take part. A cross-section is for direct capture by many phonons alone, into one final structure, and is the coefficient over √(3kT/m), with the density-of-states mass. It leaves out capture through excited or hydrogen-like states, other vibrations, Auger capture and light, so a real one can be far larger. The carrier is taken to be in its band, though many oxides trap holes by themselves. A host's atom between the sites, with an empty site beside it, has sometimes just swung aside by about 1 Å, with its bonds whole. A small v is a vacancy.", "notes_with_values_in_HSE06_unless_they_name_another_method": ["Some of these results are doubtful; see the notes after them."], "band_gap_eV": {"HSE06": 7.82, "DD-r²SCAN": 10.58, "HISS": 8.97, "r²SCAN": 6.61}, "level_above_valence_band_eV": {"HSE06": 3.7, "DD-r²SCAN": 5.8, "HISS": 4.38, "r²SCAN": 2.6}, "distance_between_the_minima_u½Å": {"HSE06": 7.04, "DD-r²SCAN": 7.34, "HISS": 7.22, "r²SCAN": 6.95}, "longest_move_of_an_atom_Å": {"HSE06": 0.76, "DD-r²SCAN": 0.78, "HISS": 0.77, "r²SCAN": 0.75}, "part_of_each_relaxation_energy_from_ions_beyond_the_cell_eV": 0.33, "states": [{"charge": 2, "net_spin_μB": 4, "structure_in_HSE06": "One Fe lies between the sites, with 6 O at 2.00 to 2.44 Å.", "relaxation_energy_eV": {"HSE06": 1.03, "DD-r²SCAN": 1.11, "HISS": 1.08, "r²SCAN": 0.99}, "phonon_energy_meV": {"HSE06": 15, "DD-r²SCAN": 16, "HISS": 16, "r²SCAN": 15}, "Huang_Rhys_factor": {"HSE06": 48.0, "DD-r²SCAN": 50.0, "HISS": 50.0, "r²SCAN": 47.0}}, {"charge": 1, "net_spin_μB": 3, "structure_in_HSE06": "One Fe lies between the sites, with 4 O at 2.11 Å and 2 Si at 2.72 to 2.73 Å.", "relaxation_energy_eV": {"HSE06": 1.23, "DD-r²SCAN": 1.3, "HISS": 1.26, "r²SCAN": 1.23}, "phonon_energy_meV": {"HSE06": 14, "DD-r²SCAN": 14, "HISS": 14, "r²SCAN": 15}, "Huang_Rhys_factor": {"HSE06": 65.0, "DD-r²SCAN": 70.0, "HISS": 69.0, "r²SCAN": 63.0}}], "electron_capture": {"reaction": "Fe_i(+2) + e⁻ → Fe_i(+1)", "centre": "attractive", "energy_released_eV": {"HSE06": 4.12, "DD-r²SCAN": 4.78, "HISS": 4.59, "r²SCAN": 4.0}, "barrier_rests_on_an_extended_curve_in": "HSE06, DD-r²SCAN, HISS and r²SCAN", "barrier_on_the_curves_eV": {"HSE06": "over 2.5", "DD-r²SCAN": "over 2.5", "HISS": "over 2.5", "r²SCAN": "over 2.5"}, "Marcus's_barrier_eV": {"HSE06": 1.99, "DD-r²SCAN": "over 2.5", "HISS": 2.5, "r²SCAN": 1.88}, "emitted_light_eV": {"HSE06": 2.9, "DD-r²SCAN": 3.49, "HISS": 3.33, "r²SCAN": 2.77}, "its_width_at_0_K_eV": {"HSE06": 0.52, "DD-r²SCAN": 0.52, "HISS": 0.52, "r²SCAN": 0.52}, "absorbed_light_that_frees_the_carrier_eV": {"HSE06": 5.15, "DD-r²SCAN": 5.89, "HISS": 5.67, "r²SCAN": 5.0}, "doubts_on_the_cross_section": "In HSE06 the capture releases over three times its relaxation energy, where one vibration gives far too little, and other routes usually take over. An attractive centre often captures much faster through its hydrogen-like states.", "direct_multiphonon_cross_section_at_300_K_cm²": {"HSE06": "under 1e-24", "DD-r²SCAN": "under 1e-24", "HISS": "under 1e-24", "r²SCAN": "under 1e-24"}, "in_HSE06": {"coupling_eV_per_u½Å": 0.023, "coupling_taken_at": "Fe_i(+2)", "Sommerfeld_factor_at_300_K": 51.0}}, "hole_capture": {"reaction": "Fe_i(+1) + h⁺ → Fe_i(+2)", "centre": "repulsive", "energy_released_eV": {"HSE06": 3.7, "DD-r²SCAN": 5.8, "HISS": 4.38, "r²SCAN": 2.6}, "barrier_rests_on_an_extended_curve_in": "HSE06, DD-r²SCAN, HISS and r²SCAN", "barrier_on_the_curves_eV": {"DD-r²SCAN": "over 2.5", "HISS": "over 2.5"}, "Marcus's_barrier_eV": {"HSE06": 1.46, "DD-r²SCAN": "over 2.5", "HISS": 2.21, "r²SCAN": 0.5}, "emitted_light_eV": {"HSE06": 2.67, "DD-r²SCAN": 4.69, "HISS": 3.31, "r²SCAN": 1.61}, "its_width_at_0_K_eV": {"DD-r²SCAN": 0.5, "HISS": 0.5}, "absorbed_light_that_frees_the_carrier_eV": {"HSE06": 4.93, "DD-r²SCAN": 7.1, "HISS": 5.65, "r²SCAN": 3.83}, "no_cross_section": "No usable electron–phonon coupling was obtained."}, "agreement_between_methods": {"the_level_lies": {"in the gap's lower half": "HSE06, HISS and r²SCAN", "in the gap's upper half": "DD-r²SCAN"}, "the_lower_barrier_on_the_curves_is": {"the hole's": "HSE06 and r²SCAN", "neither, within 0.05 eV or both too high": "DD-r²SCAN and HISS"}, "the_electron's_capture_is": {"inverted": "HSE06, DD-r²SCAN, HISS and r²SCAN"}, "the_hole's_capture_is": {"inverted": "HSE06, DD-r²SCAN, HISS and r²SCAN"}, "range_of_λ_among_the_hybrids_as_percent_of_its_mean": 6}, "atoms_in_HSE06": {"orbital_that_takes_the_carrier": "By Löwdin's projections at x = 0.43 and one k-point, which can make like atoms differ, it has 94% on Fe1 (mostly d), and 0% on the half of the atoms that is furthest from the defect.", "bonds_and_near_distances_that_change_most_Å_from_+2_to_+1": ["O6–Fe1 2.441 → 3.373", "O5–Fe1 2.303 → 2.951", "O4–Fe1 2.260 → 2.108", "O1–Fe1 2.001 → 2.114", "O3–Fe1 2.219 → 2.109", "O2–Fe1 2.007 → 2.114"], "columns": "atom | place at x = 0, in Å from the defect's middle | move to x = 1, in Å | moments at x = 0 and 1, in μB | Bader charges likewise", "nearest_atoms": ["Fe1 | 0.00 0.00 0.00 | -0.09 0.02 0.75 | 3.67 2.85 | 1.51 0.85", "O1 | 1.65 -1.13 0.11 | -0.04 0.07 -0.02 | 0.06 0.03 | -1.63 -1.67", "O2 | -1.81 0.77 -0.41 | 0.04 -0.07 0.08 | 0.06 0.03 | -1.64 -1.67", "O3 | 1.46 1.01 1.34 | 0.15 0.10 0.06 | 0.04 0.03 | -1.65 -1.67", "O4 | -1.47 -0.62 1.60 | -0.29 -0.04 0.23 | 0.04 0.03 | -1.65 -1.67", "O5 | 0.20 1.62 -1.63 | 0.08 0.07 -0.03 | 0.03 0.00 | -1.66 -1.68", "O6 | 0.21 -1.52 -1.90 | 0.13 -0.14 -0.24 | 0.03 0.00 | -1.66 -1.68"]}, "curves_in_HSE06": {"columns": "x | Q in u½Å | the cell's energy in eV above its own minimum, of Fe_i(+2) | of Fe_i(+1). Brackets mark a point that the curve leaves out, as one charge's electrons are changing their state there or before it, and a dash one that wasn't obtained.", "points": ["-0.90 | -6.37 | 2.668 | –", "-0.75 | -5.29 | 1.520 | –", "-0.55 | -3.87 | 0.652 | –", "-0.35 | -2.49 | 0.232 | (1.669)", "0.00 | 0.00 | 0.000 | 0.896", "0.14 | 1.01 | 0.025 | 0.682", "0.29 | 2.01 | 0.087 | 0.504", "0.43 | 3.02 | 0.174 | 0.356", "0.57 | 4.02 | (0.279) | 0.223", "0.71 | 5.03 | (0.399) | 0.100", "0.86 | 6.04 | (0.536) | 0.025", "1.00 | 7.04 | (0.695) | 0.000", "1.34 | 9.43 | (1.171) | 0.138", "1.71 | 12.03 | (1.871) | 0.554", "2.10 | 14.82 | – | 1.250", "2.50 | 17.61 | – | 2.336"]}, "host_crystal": {"primitive_cell_Å": ["4.9192 0.0000 0.0000", "-2.4596 4.2602 0.0000", "0.0000 0.0000 5.4160"], "supercell_matrix": [[-2, 1, 0], [-2, -3, 0], [2, 1, 2]], "nearest_image_Å": 13, "means_over_directions_in_r²SCAN": {"optical_permittivity": 2.4, "static_permittivity": 4.5, "mean_longitudinal_optical_phonon_meV": 124}, "masses_of_one_band_and_valley_in_HSE06": {"electron": {"density_of_states": 0.49, "harmonic_mean": 0.49}, "hole": {"density_of_states": 4.2, "harmonic_mean": 3.0}}}, "notes_on_the_results": {"notes_with_values_in_HSE06_unless_they_name_another_method": ["In HSE06 and r²SCAN the carrier changes its orbital on the defect between the minima. The curves keep to one orbital, so barriers beyond that change are less sure.", "In HSE06, DD-r²SCAN, HISS and r²SCAN a second electron changes its orbital between the two states, so a real capture probably passes through an excited state.", "In HSE06, DD-r²SCAN, HISS and r²SCAN an atom moves by over 0.6 Å, so one straight vibration describes the change only roughly.", "A level that involves a strongly relaxed state can depend on the cell. "]}, "run_times": ["HSE06 relaxation and search for lower electronic states in our DFT code, 3 runs (145 atoms): 38 to 69 s each on one H200.", "HSE06 in our DFT code: both charges' relaxations, the points of both curves, and the searches for lower electronic states (145 atoms): 246 s on one H200.", "HSE06 relaxation of the perfect supercell, and band edges in the primitive cell, in our DFT code (144 atoms): 15 s on one H200.", "HSE06 electron–phonon couplings with the band edges in our DFT code (145 atoms): 152 s on one H200.", "DD-r²SCAN in our DFT code: both charges' relaxations, the points of both curves, and the searches for lower electronic states (145 atoms): 414 s on one H200.", "DD-r²SCAN relaxation of the perfect supercell, and band edges in the primitive cell, in our DFT code (144 atoms): 14 s on one H200.", "HISS in our DFT code: both charges' relaxations, the points of both curves, and the searches for lower electronic states (145 atoms): 378 s on one H200.", "HISS relaxation of the perfect supercell, and band edges in the primitive cell, in our DFT code (144 atoms): 24 s on one H200.", "r²SCAN in our DFT code: both charges' relaxations, the points of both curves, and the searches for lower electronic states (145 atoms): 968 s on 32 vCPUs (Intel Xeon).", "r²SCAN relaxation of the perfect supercell, and band edges in the primitive cell, in our DFT code (144 atoms): 10 s on 32 vCPUs (AMD EPYC)."]}